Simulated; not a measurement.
{"formula": "C24H28N2", "space_group": "P-1", "property": "orbital make-up of the electronic states", "method": {"name": "r²SCAN+rVV10, with Löwdin's projections of the states", "program": "our DFT code", "known_error": "In our tests on 61 crystals, our DFT code and VASP agreed within 0.05 eV on a centre and 1 point on a share nine times in ten, but another choice of orbitals often changes a share by 10 to 60% of itself, and typically moves a centre by 0.1 eV, or by 0.3 for an early metal's d and 0.7 for a metal's p."}, "notes": ["Our DFT code projects the states on free atoms' orbitals, made orthogonal by Löwdin's method, and our own script averages over energy, so counts and shares are approximate.", "A shell's centre is the mean energy of the middle 80% of its filled states, over all its element's atoms, and its marks are the means around their 10% and 90% points. Its count includes its share of the bonds, so a formally empty shell has one too.", "Energies are from the valence-band top, and states are counted down to −12 eV. A shell may have gaps between its marks, so its centre is a mean and needn't be a level. Weight in a distant band can pull a mark far out, and the centre too.", "The shares of the highest filled and the lowest empty state are means over any states that are degenerate with them. Those within 0.3 eV can differ, since a flatter band nearby can outweigh that state.", "The rest of the states lies in shells that aren't named, such as most elements' outer s, or in no orbital, as between the atoms."], "caution": "Some of these results are doubtful; see the notes after them.", "values": {"filled_shells": {"C 2p": {"electrons_per_atom": 2.9, "centre_eV": -5.58, "lower_mark_eV": -9.8, "upper_mark_eV": -2.5}, "H 1s": {"electrons_per_atom": 0.7, "centre_eV": -6.0, "lower_mark_eV": -10.5, "upper_mark_eV": -3.2}, "N 2p": {"electrons_per_atom": 3.5, "centre_eV": -4.53, "lower_mark_eV": -10.3, "upper_mark_eV": -0.3}}, "shares_within_0.3_eV_of_the_valence_band_top_percent": {"C 2p": 53, "N 2p": 35, "H 1s": 7, "the rest": 4}, "shares_within_0.3_eV_of_the_conduction_band_bottom_percent": {"C 2p": 94, "N 2p": 1, "H 1s": 1, "the rest": 4}, "shares_of_the_highest_filled_state_percent": {"C 2p": 53, "N 2p": 36, "H 1s": 7, "the rest": 4}, "shares_of_the_lowest_empty_state_percent": {"C 2p": 95, "H 1s": 1, "the rest": 4}}, "structure": {"cell": {"a": 7.169, "b": 7.777, "c": 9.032, "alpha": 105.38, "beta": 106.1, "gamma": 99.9}, "sites": [["C", "2i", 0.011, 0.3017, 0.2163], ["C", "2i", 0.1107, 0.5093, 0.2865], ["C", "2i", 0.171, 0.1951, 0.2285], ["C", "2i", 0.2148, 0.1244, 0.6506], ["C", "2i", 0.2536, 0.1706, 0.815], ["C", "2i", 0.2601, 0.5644, 0.2043], ["C", "2i", 0.2959, 0.9892, 0.5712], ["C", "2i", 0.3789, 0.0885, 0.9106], ["C", "2i", 0.4067, 0.1276, 0.078], ["C", "2i", 0.4201, 0.9093, 0.6591], ["C", "2i", 0.4109, 0.4479, 0.2115], ["C", "2i", 0.4701, 0.9577, 0.8313], ["H", "2i", -0.0031, 0.5868, 0.2742], ["H", "2i", 0.084, 0.7368, 0.9119], ["H", "2i", 0.0861, 0.7376, 0.7172], ["H", "2i", 0.1026, 0.0462, 0.1715], ["H", "2i", 0.1179, 0.1876, 0.5794], ["H", "2i", 0.1864, 0.2685, 0.8769], ["H", "2i", 0.1904, 0.5464, 0.4181], ["H", "2i", 0.2492, 0.2218, 0.3596], ["H", "2i", 0.1784, 0.5429, 0.0759], ["H", "2i", 0.258, 0.9478, 0.4398], ["H", "2i", 0.3413, 0.7109, 0.2615], ["H", "2i", 0.4786, 0.8044, 0.5963], ["H", "2i", 0.4938, 0.5243, 0.8597], ["H", "2i", 0.5125, 0.4871, 0.3396], ["N", "2i", 0.3068, 0.252, 0.1467]], "relaxed_in": "r²SCAN+rVV10", "starting_structure": "a measured one from the Crystallography Open Database"}, "ground_state": {"method": "r²SCAN+rVV10", "program": "our DFT code", "energy_above_hull_meV_per_atom": 133, "magnetic_order": "none"}, "notes_on_the_results": {"notes": ["What a shell has below the lowest energy that is counted, as in the 2s bands of N, O and F, is left out, so its count can be short. That limit may run through a band here, so the marks and centres of H 1s and N 2p may depend on it.", "The remaining notes are on the crystal's structure and ground state.", "Its volume ends 5% smaller than in the measured structure from which it began. The calculation leaves out thermal and zero-point expansion.", "In our tests on crystals of molecules, so narrow a gap in r²SCAN+rVV10 was typically 25 to 40% narrower than HSE06's, which may itself be too narrow."]}, "run_times": {"this_property": ["Our DFT code, r²SCAN+rVV10 single point with density of states (54 atoms, 48 k-points, 504-point k-mesh for the density of states): 79 s on 16 vCPUs (AMD EPYC)."]}}